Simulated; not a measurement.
{"material": "Lu₃Si₅ on AlGaN₂(0001)", "family": "contacts to nitride semiconductors", "design": {"semiconductor": "AlGaN2", "face": "(0001)", "contact": "Lu3Si5"}, "name": "Lu₃Si₅ on AlGaN₂(0001)", "semiconductor": "AlGaN2", "semiconductor_face": "(0001)", "contact": "Lu3Si5", "contact_structure": "AlB₂ type with ordered vacancies", "contact_space_group": "P-62m", "spin": "none, so any magnetic order is left out", "terminating_element": null, "segregated_element": null, "method": "Periodic cells of alternating semiconductor and contact, each with two interfaces and its own orientation of the contact, which takes the strain. The learned potential PET-MAD chose each cell's endings and arrangement. Our DFT code then relaxed all but the semiconductor's middle in r²SCAN (PAW, 480 eV). That build's own runs of the bulk crystals set its energies and levels against tables of the crystals' lattices, energies of formation and HSE06 band edges. A barrier joins r²SCAN's Fermi level to the bulk's HSE06 band edges through the electrostatic potential in that middle, with spin–orbit coupling in the valence edge. It is the named face's, and the interface energy is the mean of that face's and the opposite one's. The interface energy is against the bulk semiconductor and the strained contact, whose strain energy is the learned potential's, at the chemical potentials given, which are in the middle of any range that is left free, and against the pure element for any added atoms. That with no reservoir has each cell at the potentials that favour it least, of those that the two crystals allow with the difference between the two mixed elements held as given. A relaxation has settled once its forces are under 0.12 eV/Å and the next step promises under 0.03 eV, or once they are under 0.35 eV/Å and two steps have gained under 0.03 eV.", "check_against_measurements": {"summary": "This method failed its comparison with measurements on such contacts. Against published electron barriers of 13 contacts on GaN and AlN, it was 1.16 eV off (root mean square), though studies of n-type and p-type layers differ by more than that among themselves. Within one study, the difference between two contacts was 1.00 eV off, which is worse than the 0.42 eV of predicting none. AlGaN₂, BN, most compounds and interface energies are unchecked. That comparison came before the search was made to favour stoichiometric faces, and a rerun of most of its cases was still worse than predicting none. The calculated gaps of GaN and AlN are 3.15 and 5.61 eV, against a measured 3.43 (Liu et al., MRS Proceedings) and 6.02 (Physical Review B 82, 075208, 2010). So these values are this method's, and aren't known to be a real contact's.", "properties": {}}, "notes": ["with one cell, the barrier is that of the arrangement found, and another search could give a different one", "across this face the ordered alloy is a stack of pure planes, and each face is tried with only three of its four endings, so which parent compound's layer the contact meets, and a surplus of up to a plane, needn't be a preference", "on this polar face the barrier is rough, as the potential's slope in the semiconductor's middle is followed in a straight line to the face", "the 4f electrons of Lu are held in the core, as for a trivalent atom", "every interface is clean and at 0 K; the search lets the outer 3 to 4 Å of each crystal mix, which for a reactive metal can take up most or all of the contact, as that may be only 11 Å thick", "the search is short and can miss the lowest arrangement, and the barriers have no image lowering or band bending", "the k-mesh is shifted to leave out the zone's centre, so states at a band's very edge aren't sampled; a negative barrier means that the Fermi level lies in the band, and its size is rough", "VASP supplied the band edges' small steps from the k-mesh to the true extrema, and the spin–orbit shift", "the two mixed elements' chemical potentials differ as the energies of formation of AlN and GaN do, or as nearly as the contact allows", "in choosing the cells, any more or less N than a stoichiometric face has was priced at whichever end of the semiconductor's range of chemical potentials favours it least", "AlGaN₂ is an ordered crystal, which stands for the alloy with equal parts", "the search could add or remove outer atoms, so the element that meets the contact needn't be the one that usually ends this face"], "caution": "Some of these results are doubtful; see the notes after them.", "electron_barrier_eV": 1.77, "hole_barrier_eV": 2.42, "hse06_band_gap_eV": 4.18, "interface_energy_J_per_m2": 0.2, "interface_energy_with_no_reservoir_J_per_m2": 1.99, "values_are": "means over the cells", "cells_without_a_result": 0, "barrier_standard_error_eV": 0.27, "barrier_standard_error_is": "from the 0.27 eV by which such a contact's cells usually scatter", "chemical_potentials_against_the_elements_eV": {"Al": -2.6, "Ga": -0.65, "N": -0.65, "Lu": -0.85, "Si": -0.51}, "cells": [{"contact_face": "(0001)", "contact_strains_percent": [-2.4, -2.4], "area_angstrom2": 34.3, "formula": "Al16Ga15Lu15N35Si15", "electron_barrier_eV": 1.77, "hole_barrier_eV": 2.42, "interface_energy_J_per_m2": 0.2, "rough_electron_barrier_at_the_opposite_face_eV": 0.22, "k_mesh": [6, 6, 1], "largest_force_eV_per_angstrom": 0.118, "relaxation_settled": true, "thickest_mixed_layer_angstrom": 1.3, "contact_atoms": 30, "contact_atoms_over_3.6_angstrom_from_the_semiconductors": 19, "structure_from_the_learned_potential": {"lattice_angstrom": [[6.291, 0.0, 0.0], [-3.145, 5.448, 0.0], [-2.384, -0.781, 38.378]], "species": ["Si", "Si", "Si", "Si", "Si", "Lu", "Lu", "Lu", "N", "N", "N", "N", "Ga", "Ga", "Ga", "Lu", "N", "N", "N", "N", "Al", "Al", "Al", "Al", "N", "N", "N", "N", "Ga", "Ga", "Ga", "Ga", "N", "N", "N", "N", "Al", "Al", "Al", "Al", "N", "N", "N", "N", "Ga", "Ga", "Ga", "Ga", "N", "N", "N", "N", "Al", "Al", "Al", "Al", "N", "N", "N", "N", "Ga", "Ga", "Ga", "Ga", "Al", "Al", "Al", "Al", "N", "N", "N", "N", "Lu", "Lu", "N", "N", "N", "Lu", "Lu", "Lu", "Si", "Si", "Si", "Si", "Si", "Lu", "Lu", "Lu", "Si", "Si", "Si", "Si", "Si", "Lu", "Lu", "Lu"], "cartesian_positions_angstrom": [[1.304, 2.588, -14.683], [5.241, 2.12, -14.591], [-1.831, 4.414, -14.608], [2.893, 0.765, -14.537], [2.07, 4.855, -14.519], [3.302, 2.835, -12.692], [0.498, 0.811, -12.637], [0.115, 4.096, -12.502], [1.478, 2.778, -10.979], [-1.532, 2.812, -10.861], [-0.01, 5.323, -10.678], [0.002, 0.05, -10.586], [-0.046, 1.9, -9.939], [1.596, 4.557, -9.942], [-1.596, 4.544, -9.907], [3.1, 1.807, -9.894], [0.001, 1.846, -7.985], [1.58, 4.522, -7.98], [-1.575, 4.531, -7.954], [3.145, 1.809, -7.772], [6.292, 0.005, -7.362], [0.002, 5.428, -7.293], [1.57, 2.731, -7.279], [-1.572, 2.732, -7.278], [-0.003, 0.007, -5.476], [-1.562, 2.731, -5.419], [3.146, -0.017, -5.428], [1.559, 2.731, -5.421], [1.578, 4.545, -4.746], [3.145, 1.813, -4.763], [-1.579, 4.545, -4.748], [-0.001, 1.813, -4.743], [1.573, 4.54, -2.798], [3.145, 1.816, -2.798], [-1.573, 4.54, -2.798], [0.0, 1.816, -2.798], [0.0, 0.0, -2.226], [-1.573, 2.724, -2.226], [3.145, 0.0, -2.226], [1.573, 2.724, -2.226], [0.0, 0.0, -0.334], [-1.573, 2.724, -0.334], [3.145, 0.0, -0.334], [1.573, 2.724, -0.334], [1.573, 4.54, 0.334], [3.145, 1.816, 0.334], [-1.573, 4.54, 0.334], [0.0, 1.816, 0.334], [1.573, 4.54, 2.3], [3.145, 1.816, 2.3], [-1.573, 4.54, 2.3], [0.0, 1.816, 2.3], [0.0, 0.0, 2.872], [-1.573, 2.724, 2.872], [3.145, 0.0, 2.872], [1.573, 2.724, 2.872], [-0.004, 0.0, 4.864], [-1.584, 2.721, 4.785], [3.142, 0.009, 4.785], [1.575, 2.72, 4.786], [1.539, 4.524, 5.384], [3.141, 1.817, 5.534], [-1.547, 4.525, 5.385], [-0.005, 1.851, 5.383], [1.745, 2.62, 7.809], [3.14, 0.204, 7.805], [4.537, 2.619, 7.807], [3.141, 5.446, 7.607], [-0.003, 1.838, 7.531], [1.549, 4.527, 7.526], [3.143, 1.817, 8.912], [-1.558, 4.526, 7.532], [-0.013, 3.625, 11.142], [3.13, 1.788, 11.144], [-1.205, 2.113, 12.183], [1.896, 3.333, 12.179], [2.454, -0.052, 12.189], [4.133, 3.648, 13.557], [4.283, -0.027, 13.559], [0.954, 1.81, 13.577], [2.869, 1.36, 15.624], [-0.264, 4.048, 15.628], [0.422, -0.009, 15.642], [5.197, 1.824, 15.649], [2.064, 3.597, 15.648], [4.104, 3.519, 17.684], [4.286, -0.012, 17.683], [0.958, 1.909, 17.685], [-0.275, 4.043, 19.718], [0.472, -0.007, 19.72], [5.211, 1.802, 19.715], [2.07, 3.623, 19.713], [2.87, 1.376, 19.714], [4.107, 3.535, 21.744], [4.278, -0.02, 21.745], [0.97, 1.908, 21.744]]}, "structure_relaxed_in_r2scan": {"lattice_angstrom": [[6.291, 0.0, 0.0], [-3.145, 5.448, 0.0], [-2.376, -0.773, 38.423]], "species": ["Si", "Si", "Si", "Si", "Si", "Lu", "Lu", "Lu", "N", "N", "N", "N", "Ga", "Ga", "Ga", "Lu", "N", "N", "N", "N", "Al", "Al", "Al", "Al", "N", "N", "N", "N", "Ga", "Ga", "Ga", "Ga", "N", "N", "N", "N", "Al", "Al", "Al", "Al", "N", "N", "N", "N", "Ga", "Ga", "Ga", "Ga", "N", "N", "N", "N", "Al", "Al", "Al", "Al", "N", "N", "N", "N", "Ga", "Ga", "Ga", "Ga", "Al", "Al", "Al", "Al", "N", "N", "N", "N", "Lu", "Lu", "N", "N", "N", "Lu", "Lu", "Lu", "Si", "Si", "Si", "Si", "Si", "Lu", "Lu", "Lu", "Si", "Si", "Si", "Si", "Si", "Lu", "Lu", "Lu"], "cartesian_positions_angstrom": [[1.298, 2.58, -14.668], [5.242, 2.14, -14.614], [-1.833, 4.41, -14.63], [2.883, 0.755, -14.57], [2.069, 4.835, -14.576], [3.27, 2.852, -12.704], [0.497, 0.776, -12.665], [0.096, 4.075, -12.534], [1.464, 2.773, -10.963], [-1.554, 2.802, -10.825], [-0.009, 5.297, -10.664], [0.01, 0.05, -10.566], [-0.052, 1.9, -9.962], [1.595, 4.54, -9.964], [-1.594, 4.527, -9.915], [3.083, 1.785, -9.91], [0.001, 1.848, -7.968], [1.58, 4.522, -7.959], [-1.572, 4.531, -7.93], [3.144, 1.809, -7.767], [6.292, 0.007, -7.371], [0.005, 5.425, -7.301], [1.569, 2.732, -7.285], [-1.571, 2.732, -7.288], [-0.001, 0.007, -5.466], [-1.563, 2.729, -5.411], [3.148, -0.017, -5.419], [1.562, 2.73, -5.41], [1.58, 4.544, -4.748], [3.146, 1.812, -4.765], [-1.578, 4.544, -4.752], [-0.001, 1.813, -4.746], [1.573, 4.54, -2.798], [3.145, 1.816, -2.798], [-1.573, 4.54, -2.798], [0.0, 1.816, -2.798], [0.0, 0.0, -2.226], [-1.573, 2.724, -2.226], [3.145, 0.0, -2.226], [1.573, 2.724, -2.226], [0.0, 0.0, -0.334], [-1.573, 2.724, -0.334], [3.145, 0.0, -0.334], [1.573, 2.724, -0.334], [1.573, 4.54, 0.334], [3.145, 1.816, 0.334], [-1.573, 4.54, 0.334], [0.0, 1.816, 0.334], [1.573, 4.54, 2.3], [3.145, 1.816, 2.3], [-1.573, 4.54, 2.3], [0.0, 1.816, 2.3], [0.0, 0.0, 2.872], [-1.573, 2.724, 2.872], [3.145, 0.0, 2.872], [1.573, 2.724, 2.872], [-0.001, 0.001, 4.78], [-1.58, 2.723, 4.757], [3.147, 0.006, 4.757], [1.576, 2.719, 4.757], [1.553, 4.526, 5.423], [3.145, 1.816, 5.472], [-1.552, 4.531, 5.422], [-0.004, 1.84, 5.423], [1.57, 2.713, 8.107], [3.153, -0.001, 8.111], [4.708, 2.733, 8.108], [3.144, 5.448, 7.67], [-0.009, 1.823, 7.401], [1.57, 4.53, 7.399], [3.145, 1.814, 7.417], [-1.566, 4.543, 7.395], [-0.013, 3.64, 10.946], [3.147, 1.796, 10.912], [-1.189, 2.048, 12.181], [1.96, 3.361, 12.189], [2.415, -0.002, 12.188], [4.114, 3.615, 13.383], [4.307, -0.007, 13.354], [0.999, 1.746, 13.339], [2.881, 1.368, 15.55], [-0.275, 4.075, 15.565], [0.406, -0.016, 15.536], [5.209, 1.836, 15.571], [2.05, 3.594, 15.574], [4.074, 3.477, 17.639], [4.334, -0.002, 17.645], [0.936, 1.943, 17.64], [-0.284, 4.057, 19.69], [0.468, -0.01, 19.695], [5.214, 1.81, 19.697], [2.064, 3.625, 19.695], [2.872, 1.386, 19.683], [4.082, 3.485, 21.756], [4.322, -0.013, 21.767], [0.939, 1.95, 21.762]]}}], "notes_on_the_results": {"notes": ["in cell 1 the two interfaces together hold much more N than the semiconductor's formula gives, as the search could add and remove atoms; a real contact with less N to draw on could have another barrier", "the search could add or remove atoms at the chemical potentials given, as if from a reservoir, and the interface energy includes what that gained; had the two crystals been their only source, with pure elements left over or the alloy's proportions shifted, the same cells would give 1.99 J/m², or less if those elements reacted in turn", "the bulk lattices, and any relaxation that isn't's, with its printed forces, are from older builds, which hold a lanthanide's 4f shell in the core by other PAW files: pslibrary's, with an added f projector"]}, "run_times": ["structure search with the learned potential PET-MAD (96 atoms): 335 s on 16 vCPUs (Intel Xeon).", "r²SCAN relaxation in our DFT code (96 atoms): 566 s on 16 vCPUs (AMD EPYC).", "r²SCAN single point of a contact's cell in our DFT code (96 atoms): 58 s on 16 vCPUs (AMD EPYC).", "r²SCAN single point of the bulk semiconductor in our DFT code (4 atoms): 4 s on 16 vCPUs (AMD EPYC).", "r²SCAN single points of the bulk references in our DFT code, 3 runs (2 to 8 atoms): 5 to 14 s each on 8 vCPUs (AMD EPYC, Intel Xeon).", "r²SCAN single points of the bulk references in our DFT code, 4 runs (1 to 4 atoms): 4 to 7 s each on 16 vCPUs (AMD EPYC)."]}